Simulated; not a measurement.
{"formula": "Ca3MoN3", "space_group": "P6_3/m", "property": "magnetic moments under pressure", "method": {"name": "r²SCAN, from cells of slightly less and more volume with the shape and atoms relaxed, at 0 K", "program": "dft", "known_error": "In our tests of r²SCAN on three strongly magnetic metals, the net moment's fall with pressure was within 12% of the measured one in two of them, but three times too small in YFe₂, and in 29 crystals whose d ln m/d ln V was 1 or more, another meta-GGA found no magnetic order in half, and typically differed by a factor of two in the rest."}, "notes": ["The remaining notes are on the crystal's structure and ground state.", "r²SCAN can give a metal moments that are too large, or that the real one lacks, and can choose the wrong order."], "values": {"log_moment_slope_with_log_volume": 2.93, "hydrostatic_bulk_modulus_GPa": 50.8}, "structure": {"cell": {"a": 7.502, "c": 5.055}, "sites": [["Ca", "6h", 0.3453, 0.1072, 0.25], ["Mo", "2c", "1/3", "2/3", 0.25], ["N", "6h", 0.1231, 0.7291, 0.25]], "relaxed_in": "r²SCAN", "starting_structure": "a calculated one from the Materials Project"}, "ground_state": {"method": "r²SCAN", "program": "dft", "energy_above_hull_meV_per_atom": 66, "magnetic_order": "ferromagnetic"}, "notes_on_the_results": {"notes": ["With 2% less and more volume (steps of 0.02 in ln V), and the shape and atoms relaxed, in the same magnetic order, the pressure changes by +1.20 and −0.83 GPa, which is a bulk modulus of 50.8 GPa. Each 1% of volume changes a by 0.40% and c by 0.19%.", "The integral of the spin density's size, which is 0.13 μB per atom, changes by −5.83% when squeezed and by +5.88% when stretched, so d ln m/d ln V is 2.93. The net moment changes by −0.053 and +0.053 μB per formula unit.", "The remaining notes are on the crystal's structure and ground state.", "The crystal lies 66 meV per atom above another structure of this formula, one built by analogy with a form of Ca₃CrN₃, in space group Cmcm."]}, "run_times": {"this_property": ["r²SCAN relaxation in a fixed cell, 7 runs (14 atoms, 490 k-points, spin-polarised): from 33 s to 49 s (both of those: 4 steps) on 16 vCPUs (AMD EPYC), summing to 4.9 min."]}}